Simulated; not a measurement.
{"formula": "KNaPb2Cl6", "space_group": "R3", "property": "band gap under pressure", "method": {"name": "r²SCAN+rVV10, from cells of slightly less and more volume with the shape and atoms relaxed, at 0 K", "program": "dft", "known_error": "In our tests of r²SCAN on nine mostly stiff crystals without moments, the gap's dE/d ln V was on average 1.0 eV from the measured one and its dE/dP 7 meV per GPa, though a soft crystal's error per GPa can be many times that."}, "notes": ["The slopes leave out spin–orbit coupling, which can change them.", "The remaining notes are on the crystal's structure and ground state.", "Without spin–orbit coupling, the gap in r²SCAN+rVV10 of a halide of Tl or Pb is typically about 10% too narrow.", "With spin–orbit coupling a gap in r²SCAN+rVV10 is usually too narrow, so it needn't be nearer the real one than the gap without."], "values": {"gap_slope_with_pressure_meV_per_GPa": 77.4, "gap_slope_with_log_volume_eV": -1.77, "least_direct_gap_slope_with_log_volume_eV": -3.06, "hydrostatic_bulk_modulus_GPa": 22.8}, "structure": {"cell": {"a": 7.417, "c": 19.054}, "sites": [["K", "3a", 0, 0, 0], ["Na", "3a", 0, 0, 0.4883], ["Pb", "3a", 0, 0, 0.2836], ["Pb", "3a", 0, 0, 0.7908], ["Cl", "9b", -0.011, 0.3007, 0.8849], ["Cl", "9b", 0.037, 0.6374, 0.0529]], "relaxed_in": "r²SCAN+rVV10", "starting_structure": "a calculated one from the Alexandria database"}, "ground_state": {"method": "r²SCAN+rVV10", "program": "dft", "energy_above_hull_meV_per_atom": 61, "band_gap_eV": 3.78, "band_gap_with_spin_orbit_eV": 2.72, "magnetic_order": "none"}, "notes_on_the_results": {"notes": ["With 2% less and more volume (steps of 0.02 in ln V), and the shape and atoms relaxed, the pressure changes by +0.47 and −0.45 GPa, which is a bulk modulus of 22.8 GPa. Each 1% of volume changes a by 0.14% and c by 0.71%.", "The r²SCAN+rVV10 gap changes by +36 meV when squeezed and by −35 meV when stretched, so dE/d ln V is −1.77 eV and dE/dP is 77.4 meV per GPa.", "The least direct gap changes by +63 meV when squeezed and by −59 meV when stretched, so its dE/d ln V is −3.06 eV and its dE/dP is 133.7 meV per GPa."]}, "run_times": {"this_property": ["r²SCAN+rVV10 relaxation in a fixed cell, 7 runs (10 atoms, 5×5×5 k-mesh): from 8 s (1 step) to 17 s (4 steps) on 16 vCPUs (Intel Xeon), summing to 93 s.", "r²SCAN+rVV10 single point with band energies, 3 runs (10 atoms, 3×3×3 k-mesh, bands at 17 k-points): 5 s each on 4 vCPUs (AMD EPYC), summing to 15 s.", "Together these used 26 vCPU-minutes."]}}